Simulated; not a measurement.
{"formula": "Li2ZrO3", "space_group": "C2/c", "property": "relaxed structure and ground state", "method": {"name": "RPBE", "program": "dft", "in_general": "The crystal is relaxed with density functional theory in a plane-wave PAW code, using RPBE, a GGA functional, with spin. DFT starts from a learned potential's guess (PET-MAD or PET-OMat) where that lies near the starting structure, and from the starting structure too where the guess goes far. A few collinear magnetic orders are tried wherever a moment survives, and the relaxation keeps the starting symmetry unless such an order lowers it. All this is at 0 K, for perfectly ordered crystals, without zero-point energy, spin–orbit coupling, a Hubbard U or long-range dispersion forces."}, "structure": {"cell": {"a": 5.584, "b": 9.125, "c": 5.539, "beta": 113.88}, "sites": [["Li", "4e", 0, 0.2388, 0.25], ["Li", "4e", 0, 0.9241, 0.25], ["Zr", "4e", 0, 0.5897, 0.25], ["O", "4c", 0.25, 0.25, 0], ["O", "8f", 0.2256, 0.4251, 0.5208]], "relaxed_in": "RPBE", "starting_structure": "a calculated one from the Materials Project", "before_relaxation": {"space_group": "C2/c", "cell": {"a": 5.349, "b": 9.029, "c": 5.385, "beta": 111.78}, "sites": [["Li", "4e", 0, 0.2403, 0.25], ["Li", "4e", 0, 0.9242, 0.25], ["Zr", "4e", 0, 0.5913, 0.25], ["O", "4c", 0.25, 0.25, 0], ["O", "8f", 0.2321, 0.4241, 0.5117]]}}, "values": {"volume_Å3_per_atom": 10.75, "density_g_per_cm3": 3.94, "formation_energy_eV_per_atom": -2.589, "band_gap_eV": 3.97, "least_direct_gap_eV": 3.97, "magnetic_order": "none"}, "notes_on_the_results": {"notes": ["Relaxed Li₂ZrO₃: space group C2/c, 12 atoms in the primitive cell, 10.75 Å³ per atom, 3.94 g/cm³", "Neighbours: Li1 has 6 O (2 at 2.15, 2 at 2.28 and 2 at 2.33 Å) [LiO₆ octahedron, angles 83 to 98°]. Li2 has 6 O (2 at 2.07, 2 at 2.20 and 2 at 2.54 Å) [LiO₆ octahedron, uneven bonds, angles 83 to 97°]. Zr has 6 O (2 at 2.11, 2 at 2.12 and 2 at 2.14 Å) [ZrO₆ octahedron, angles 82 to 93°]. O1 has 2 Zr at 2.11 Å and 4 Li (2 at 2.20 and 2 at 2.33 Å). O2 has 4 Li at 2.07 to 2.54 Å and 2 Zr at 2.12 and 2.14 Å. The shortest Li–Li distance is 2.87 Å, Li–Zr 3.04 Å and Zr–Zr 3.22 Å.", "Formation energy: −2.589 eV per atom, from bcc Li (space group Im-3m), hcp Zr (space group P6_3/mmc) and O₂ molecules.", "Magnetism: no moments survive from a start with parallel spins.", "Band gap (RPBE): 3.97 eV, direct, at the zone-boundary point k = (0, 1, 0). Here k is in the reciprocal axes of the conventional cell."]}, "run_times": {"this_calculation": ["RPBE single point, 2 runs (12 atoms): 5 s (84 k-points, spin-polarised) and 6 s (288 k-points) on 4 vCPUs (AMD EPYC).", "RPBE relaxation (12 atoms, 84 k-points, 8 steps): 7 s on 4 vCPUs (AMD EPYC).", "RPBE single point with band energies, 2 runs (12 atoms, 84 k-points): 3 s (bands at 5 k-points) and 6 s (bands at 150 k-points) on 4 vCPUs (AMD EPYC).", "Together these used 1.8 vCPU-minutes."]}}